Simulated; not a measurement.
{"formula": "GdYSe2F2", "space_group": "P4mm", "property": "magnetic ground state among collinear orders", "method": {"name": "r²SCAN", "program": "dft", "known_error": "On compounds whose moments are Gd's in our tests, it told rightly whether a magnet has a net moment or is an antiferromagnet in 74 of 88, and gave a net moment to 14 of the 68 antiferromagnets. Its competing phases and elements may have used any of our builds. Put on one zero, their energies agreed within 0.13 meV per atom in nine of ten, but about one magnetic run in fifty ended in another state."}, "notes": ["The moments are spins alone, and a site's is that within a sphere whose radius is about 0.4 of its atom's shortest bond.", "The gap in r²SCAN is typically 20 to 30% too narrow, by our tests."], "caution": "Some of these results are doubtful; see the notes after them.", "structure": {"cell": {"a": 3.903, "c": 7.093}, "sites": [["Gd", "1a", 0, 0, 0], ["Y", "1b", 0.5, 0.5, 0.4316], ["Se", "1a", 0, 0, 0.5698], ["Se", "1b", 0.5, 0.5, 0.8606], ["F", "2c", 0.5, 0, 0.2189]], "relaxed_in": "r²SCAN", "starting_structure": "a calculated one from the Open Quantum Materials Database"}, "values": {"magnetic_order": "antiferromagnetic", "kind_of_order_is_decided_in_this_method": true, "net_moment_μB_per_formula_unit": 0.0, "site_moments_μB": {"Gd": [6.93, -6.93]}, "list_of_orders": [{"order": "the ground state's order (spins opposed in half of the Gd–Gd pairs at 3.90 Å, all at 5.52 Å and all at 7.09 Å)", "energy_meV_per_magnetic_atom": -1.9}, {"order": "spins opposed in half of the Gd–Gd pairs at 3.90 Å, all at 5.52 Å and none at 7.09 Å", "energy_meV_per_magnetic_atom": -1.9}, {"order": "spins opposed in none of the Gd–Gd pairs at 3.90 Å, none at 5.52 Å and all at 7.09 Å", "energy_meV_per_magnetic_atom": 0.0}, {"order": "parallel spins", "energy_meV_per_magnetic_atom": 0}]}, "ground_state": {"method": "r²SCAN", "program": "dft", "energy_above_hull_meV_per_atom": 20}, "notes_on_the_results": {"notes": ["By their coarse meshes of k-points, the list's energies can be several meV off.", "Spins are opposed in half of the Gd–Gd pairs at 3.90 Å and in all at 5.52 Å. The spins form alternating (101) layers, 3.4 Å apart. The pairs that Se bridges at over 140° are Gd–Se–Gd at 5.52 Å (141°), all opposed.", "This is the lowest state found from six collinear starts. The list's distances and energies, per Gd, are from rougher runs with fewer k-points, on the structure relaxed from parallel spins. With the full k-points, and relaxed only where that promised a gain, this state lies 1.9 meV per Gd below parallel spins. Relaxing this order promised next to no gain, so its structure is the one to which the parallel start relaxed. The list leaves out further states, from +0.2 up."]}}